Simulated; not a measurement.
{"formula": "Y3Sc2Al3O12", "space_group": "Ia-3d", "property": "vacancy", "of": {"defect": "Al vacancy", "charge": 0}, "method": {"name": "r²SCAN supercell, relaxed in a fixed cell", "program": "dft", "known_error": "In 25 pure metals the vacancy's energy was 0.3 eV from the measured one on average and up to 1.1 eV off, and five vacancies other than O's in compounds with a gap were 0.2 to 1.1 eV too low; no alloy or metallic compound was checked, and of magnetic compounds only two oxides, whose O vacancies were 0.3 and 0.9 eV too high."}, "notes": ["It is in a supercell of 80 atoms that repeats every 10.7 Å.", "In the compound the chemical potential of Al is at most its element's, and wherever it is lower, the vacancy costs less by as much.", "Only the neutral defect was calculated, though in a crystal with a gap a charged one may cost less.", "The remaining notes are on the crystal's structure and ground state.", "The gap in r²SCAN is typically 20 to 30% too narrow, by our tests."], "caution": "Some of these results are doubtful; see the notes after them.", "values": {"formation_energy_with_its_atom_put_in_its_element_eV": 12.03, "the_same_with_no_atom_moved_eV": 13.54, "element_as": "fcc Al (space group Fm-3m)", "change_of_net_moment_muB": 1.0}, "structure": {"cell": {"a": 12.333}, "sites": [["Y", "24c", 0.125, 0, 0.25], ["Sc", "16a", 0, 0, 0], ["Al", "24d", 0.375, 0, 0.25], ["O", "96h", 0.0315, 0.0568, 0.6568]], "relaxed_in": "r²SCAN", "starting_structure": "a calculated one from the Materials Project"}, "ground_state": {"method": "r²SCAN", "program": "dft", "energy_above_hull_meV_per_atom": 0, "magnetic_order": "none"}, "notes_on_the_results": {"notes": ["Relaxing moves the nearest atoms: 4 O by between 0.82 Å inwards and 0.33 Å outwards. The distances that shorten by 0.4 Å or more, to under 3.6 Å, are 1 O–O from 2.69 to 1.33 Å, 1 O–Sc from 4.31 to 3.46 Å, 1 O–O from 3.53 to 3.03 Å and 1 O–O from 4.05 to 3.51 Å.", "The crystal's gap in r²SCAN is 4.96 eV, and the vacancy leaves 4.0 electrons in it, about 0.5 eV above the valence band, and 1.0 empty states in it, about 1.9 eV above the valence band. Further filled levels lie up to about 0.3 eV above the valence band.", "Many real oxides, nitrides and halides trap a hole on one or two anions beside a cation's vacancy, and a functional without exact exchange tends to spread it. So such a vacancy's empty levels may lie much deeper in the gap, and nothing here shows that it is a shallow acceptor.", "A learned potential (PET-OMat) gave DFT its first guess. It also pushed the atoms around this vacancy to look for other minima, and the lowest that it reached in that way led DFT to a higher form. Three further starting structures for DFT had a new bond between two of the vacancy's anions, or one anion moved into the empty site. One of the second kind gave the lowest form. Also relaxed: the same site from a pushed guess, 0.02 eV higher (its largest move is O's 0.72 Å, its shortest new contact is O–O at 1.33 Å and its highest filled level lies about 0.7 eV above the valence band); the same site from a starting structure with bonded anions, 0.25 eV higher (its largest move is O's 1.34 Å, its shortest new contact is O–O at 1.34 Å and its highest filled level lies about 1.0 eV above the valence band); the same site from its first guess, 1.12 eV higher (its largest move is O's 0.17 Å)."]}, "run_times": {"this_property": ["The learned potential PET-OMat, relaxations of a supercell with a vacancy (79 atoms, 1 defect position): 58 s on 16 vCPUs (AMD EPYC).", "r²SCAN relaxation in a fixed cell, 11 runs (2×2×2 k-mesh): from 20 s (79 atoms, 7 steps) to 89 s (79 atoms, spin-polarised, 8 steps) on 16 vCPUs (AMD EPYC), summing to 8.4 min.", "r²SCAN single point, 16 runs: from 9 s (80 atoms, 3×3×3 k-mesh) to 89 s (79 atoms, 3×3×3 k-mesh, spin-polarised) on 16 vCPUs (AMD EPYC), summing to 9.0 min.", "r²SCAN single point (80 atoms, 2×2×2 k-mesh): 18 s on 4 vCPUs (Intel Xeon 6975P-C).", "Together these used 4.9 vCPU-hours.", "Its runs, timed or not, include those on the perfect crystal, but not any shared ones behind its element's energy."]}}